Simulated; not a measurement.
{"formula": "Sc5NbCo6", "space_group": "Immm", "property": "plasma frequency and Fermi velocity", "method": {"name": "r²SCAN", "program": "The DFT code and BoltzTraP2 26.3.1", "known_error": "In our tests on 28 metals, its plasma frequencies missed the measured ones by 13% in the median and were mostly too high, most of all in the magnets Fe and FeSn, at 1.7 and 2.6 times the measured."}, "notes": ["BoltzTraP2 interpolated the bands from 4232 irreducible k-points. The sums over the Fermi surface are at 300 K, without spin–orbit coupling. The plasma frequency is Drude's, unscreened. All electrons are taken to have one mean free path λ, which isn't calculated. Correlations that make electrons heavier are left out.", "These are the figures of the magnetic order that is given, and can change much with that order.", "The remaining notes are on the crystal's structure and ground state.", "r²SCAN can give a metal moments that are too large, or that the real one lacks, and can choose the wrong order."], "structure": {"cell": {"a": 4.421, "b": 6.257, "c": 13.279}, "sites": [["Sc", "2a", 0, 0, 0], ["Sc", "4i", 0, 0, 0.3307], ["Sc", "4j", 0.5, 0, 0.1658], ["Nb", "2d", 0.5, 0, 0.5], ["Co", "4h", 0, 0.2329, 0.5], ["Co", "8l", 0, 0.2586, 0.1607]], "relaxed_in": "r²SCAN", "starting_structure": "a calculated one from the Alexandria database"}, "values": {"plasma_frequency_eV": 3.74, "rms_fermi_velocity_1e5_m_per_s": 5.03, "resistivity_times_mean_free_path_1e-16_ohm_m2": 18.0, "lowest_plasma_frequency_eV": 3.25, "highest_plasma_frequency_eV": 4.17, "resistivity_times_mean_free_path_along_best_axis_1e-16_ohm_m2": 14.6, "resistivity_times_mean_free_path_along_worst_axis_1e-16_ohm_m2": 23.6, "spin_polarisation_of_current_percent": 39}, "ground_state": {"method": "r²SCAN", "program": "dft", "energy_above_hull_meV_per_atom": 0, "magnetic_order": "ferromagnetic"}, "notes_on_the_results": {"notes": ["The plasma frequency is 4.17 eV along b, 3.74 along a and 3.25 along c, with a root mean square of 3.74.", "The resistivity times λ is 14.6 × 10⁻¹⁶ Ω m² along b, 18.0 along a and 23.6 along c, with a harmonic mean of 18.0.", "The mean plasma frequency is 3.12 eV for the majority spin and 2.06 eV for the minority spin, which add in squares. In these sums the two spins have 0.23 and 0.10 states per eV and atom, with root-mean-square velocities of 5.02 and 5.04 × 10⁵ m/s. With one relaxation time, the current's spin polarisation is 39%, in favour of the majority spin."]}, "run_times": {"this_property": ["r²SCAN single point with band energies, 19 runs (12 atoms, 480 k-points, spin-polarised): from 20 s (bands at 77 k-points) to 56 s (bands at 320 k-points) on 16 vCPUs (AMD EPYC), summing to 14 min.", "BoltzTraP2, band interpolation and Boltzmann transport, 4 runs (12 atoms): from 6 s (10 bands, 77 irreducible k-points) to 12 s (12 bands, 1,331 irreducible k-points) on 4 vCPUs (AMD EPYC), summing to 32 s.", "BoltzTraP2, band interpolation and Boltzmann transport (12 atoms, 12 bands, 4,232 irreducible k-points): 60 s on 32 vCPUs (AMD EPYC).", "Together these used 4.2 vCPU-hours."]}}